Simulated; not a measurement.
{"formula": "NbSe2Br2", "space_group": "C2/m", "property": "phonon spectrum", "method": {"name": "harmonic phonons by finite displacements in r²SCAN+rVV10", "program": "The DFT code for the forces and phonopy 4.13 for the interpolation, with our own scripts for the force constants and sums", "known_error": "In our tests of r²SCAN on insulators without moments, the highest optical frequency at Γ, without any longitudinal shift, was typically 1.3% from the measured one (91 crystals) and the entropy at 298 K 1.2% (62), with nine in ten within about 6 and 4%, but one soft polar mode was 30% too low."}, "notes": ["The force constants are from frozen waves at 6 distinct wavevectors, on a superlattice that is at least 13 Å across.", "The LO–TO splitting is from Born charges and ε∞ found by perturbation theory with r²SCAN.", "The optical frequencies at Γ are without the shift of the longitudinal modes.", "The sums over the modes are given whether or not the crystal survives to each temperature, and leave out anharmonicity and thermal expansion.", "An instability between the calculated wavevectors could be missed, as could a weak one to a uniform strain.", "The Debye temperature is that of a Debye spectrum with the same mean frequency, and can lie far from the usual one, which rests on the sound waves.", "The dispersion's lines are in the reciprocal axes of the conventional cell, and run from Γ up to the wave that doubles the primitive cell. A point with * is interpolated, which is least sure for the lowest branches, and can make a real mode imaginary. At ζ = 0 the longitudinal modes have their shift for that direction.", "Wavevectors q are in the reciprocal axes of the conventional cell. After ≡ comes the shortest equivalent one."], "caution": "The crystal's structure or ground state is in some doubt; see the notes after the results.", "values": {"has_imaginary_modes": false, "highest_frequency_cm-1": 349, "optical_frequencies_at_gamma_cm-1": [60, 72, 82, 95, 100, 104, 114, 114, 124, 130, 139, 145, 147, 153, 155, 159, 172, 176, 179, 240, 240, 249, 266, 271, 277, 344, 347], "highest_longitudinal_frequency_at_gamma_cm-1": 349, "frequencies_at_zone_boundary_cm-1": {"q = (0, 0, 1/2)": [18, 18, 39, 56, 74, 85, 94, 101, 105, 108, 115, 119, 128, 139, 147, 148, 154, 155, 161, 168, 176, 179, 240, 240, 250, 264, 272, 278, 344, 348], "q = (1/2, 1/2, 0)": [39, 47, 53, 78, 81, 85, 86, 94, 100, 105, 118, 127, 130, 134, 135, 148, 152, 157, 161, 169, 174, 180, 238, 246, 253, 263, 272, 274, 345, 346], "q = (1/2, 1/2, 1/2)": [39, 45, 49, 77, 80, 85, 87, 94, 98, 108, 117, 128, 130, 133, 136, 147, 151, 158, 160, 170, 174, 179, 238, 247, 254, 265, 272, 272, 343, 348], "q = (1, 0, 0) ≡ (0, 1, 0)": [44, 49, 60, 65, 77, 85, 98, 104, 106, 107, 109, 126, 130, 133, 136, 138, 138, 154, 170, 170, 177, 185, 239, 244, 247, 269, 272, 278, 345, 346], "q = (1, 0, 1/2) ≡ (0, 1, 1/2)": [45, 55, 59, 62, 80, 82, 99, 99, 104, 110, 110, 120, 133, 133, 136, 139, 141, 158, 167, 168, 176, 184, 241, 242, 247, 264, 272, 279, 344, 346]}, "dispersion_cm-1": {"(ζ, 0, 0)": {"ζ = 0": [0, 0, 0, 60, 73, 82, 95, 100, 106, 114, 115, 124, 130, 139, 147, 153, 155, 156, 159, 172, 176, 179, 240, 240, 253, 266, 271, 278, 344, 348], "ζ = 1/2*": [37, 59, 64, 67, 76, 82, 88, 94, 97, 105, 120, 126, 131, 132, 138, 148, 154, 155, 161, 169, 174, 180, 237, 249, 250, 264, 273, 273, 345, 346], "ζ = 1": [44, 49, 60, 65, 77, 85, 98, 104, 106, 107, 109, 126, 130, 133, 136, 138, 138, 154, 170, 170, 177, 185, 239, 244, 247, 269, 272, 278, 345, 346]}, "(0, ζ, 0)": {"ζ = 0": [0, 0, 0, 60, 72, 82, 95, 100, 104, 114, 115, 124, 130, 139, 145, 148, 153, 155, 159, 172, 179, 183, 240, 248, 249, 266, 271, 277, 344, 347], "ζ = 1/2*": [20, 38, 59, 62, 66, 86, 91, 98, 101, 114, 117, 126, 131, 131, 140, 141, 151, 154, 166, 170, 178, 184, 240, 246, 247, 267, 272, 278, 344, 346], "ζ = 1": [44, 49, 60, 65, 77, 85, 98, 104, 106, 107, 109, 126, 130, 133, 136, 138, 138, 154, 170, 170, 177, 185, 239, 244, 247, 269, 272, 278, 345, 346]}, "(0, 0, ζ)": {"ζ = 0": [0, 0, 0, 60, 73, 82, 95, 100, 104, 114, 115, 124, 130, 141, 145, 147, 153, 155, 159, 172, 176, 179, 240, 240, 249, 266, 271, 278, 344, 348], "ζ = 1/4*": [12, 13, 27, 58, 73, 83, 95, 100, 104, 111, 115, 121, 129, 140, 147, 147, 154, 155, 159, 170, 176, 179, 240, 240, 250, 265, 271, 278, 344, 348], "ζ = 1/2": [18, 18, 39, 56, 74, 85, 94, 101, 105, 108, 115, 119, 128, 139, 147, 148, 154, 155, 161, 168, 176, 179, 240, 240, 250, 264, 272, 278, 344, 348]}}, "density_of_states": {"bin_width_cm-1": 20, "percent_of_modes": [0, 3, 6, 7, 12, 8, 14, 11, 11, 2, 0, 2, 8, 10, 0, 0, 0, 7]}, "mean_frequency_cm-1": 159, "mean_frequency_by_element_cm-1": {"Nb": 218, "Se": 165, "Br": 125}, "debye_temperature_of_the_mean_frequency_K": 305, "widest_gap_cm-1": 64, "branch_groups": [{"branches": 22, "range_cm-1": [0, 185], "kinetic_energy_percent": {"Br": 54, "Se": 40}}, {"branches": 3, "range_cm-1": [237, 255], "kinetic_energy_percent": {"Nb": 69, "Se": 27}}, {"branches": 3, "range_cm-1": [263, 279], "kinetic_energy_percent": {"Nb": 74, "Se": 23}}, {"branches": 2, "range_cm-1": [343, 349], "kinetic_energy_percent": {"Se": 89, "Nb": 11}}], "zero_point_energy_meV_per_atom": 29.6, "vibrational_free_energy_meV_per_atom": {"50 K": 29, "100 K": 24, "200 K": 2, "298 K": -30, "600 K": -172, "1000 K": -421}, "vibrational_entropy_J_per_K_mol_atoms": {"50 K": 4.9, "100 K": 13.5, "200 K": 27.1, "298 K": 36.2, "600 K": 53.0, "1000 K": 65.7}, "isochoric_heat_capacity_J_per_K_mol_atoms": {"50 K": 8.5, "100 K": 16.4, "200 K": 22.0, "298 K": 23.5, "600 K": 24.6, "1000 K": 24.8}, "isochoric_specific_heat_at_298_K_J_per_g_K": 0.286, "mean_on_site_force_constant_N_per_m": {"Nb": 296, "Se": 170, "Br": 82}, "rms_displacement_along_one_axis_at_298_K_Å": {"Nb": 0.092, "Se": 0.117, "Br": 0.112}, "rms_displacement_along_one_axis_at_0_K_Å": {"Nb": 0.035, "Se": 0.045, "Br": 0.045}, "rms_displacement_by_axis_at_298_K_Å": {"Nb": {"a": 0.089, "b": 0.079, "c": 0.106}, "Se": {"a": 0.112, "b": 0.109, "c": 0.129}, "Br": {"a": 0.108, "b": 0.11, "c": 0.114}}}, "structure": {"cell": {"a": 6.666, "b": 11.697, "c": 7.106, "beta": 111.7}, "sites": [["Nb", "4g", 0, 0.1256, 0], ["Se", "4i", 0.1447, 0, 0.3309], ["Se", "4i", 0.3488, 0, 0.1341], ["Br", "8j", 0.2216, 0.2083, 0.7681]], "relaxed_in": "r²SCAN+rVV10", "starting_structure": "a measured one from the Crystallography Open Database"}, "ground_state": {"method": "r²SCAN+rVV10", "program": "dft", "energy_above_hull_meV_per_atom": 0, "magnetic_order": "none"}, "notes_on_the_results": {"notes": ["The zone's boundary is listed only where a wave doubles the cell. The softest mode there has 40% of its kinetic energy on Br, 37% on Se and 23% on Nb, and moves the atoms mostly along a.", "The remaining notes are on the crystal's structure and ground state.", "At its size, the gap in r²SCAN+rVV10 is typically 20 to 40% too narrow, by our tests, and can be under half the real one."]}, "run_times": {"this_property": ["r²SCAN+rVV10 single point, 79 runs: from 9 s (10 atoms, 128 k-points) to 52 s (20 atoms, 64 k-points) on 16 vCPUs, summing to 34 min.", "r²SCAN DFPT permittivity and Born charges with their ground state (10 atoms, 100 k-points, further k-points of its own for the field's response): 40 s on 16 vCPUs (AMD EPYC).", "phonopy, phonon spectrum and thermal properties from given force constants (10 atoms): 4 s on 4 vCPUs (AMD EPYC).", "phonopy, phonon density of states from given force constants (10 atoms): 3 s on 4 vCPUs (AMD EPYC).", "phonopy, phonon dispersion from given force constants (10 atoms): 2 s on 4 vCPUs (AMD EPYC).", "Together these used 9.2 vCPU-hours."]}}